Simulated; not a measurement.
{"formula": "Sc6IrIn5", "space_group": "Immm", "property": "Mössbauer parameters", "of": {"nucleus": "193Ir"}, "method": {"name": "r²SCAN", "program": "dft", "known_error": "These runs use's own PAW data, which differ from the ground state's."}, "notes": ["Spin–orbit coupling is left out, which can move the gradients at and beside Ir and In. In our tests it moved some heavy elements' by next to nothing, and Bi's in Bi₂Se₃ by over half."], "values": {"sites": {"Ir": {"isomer_shift_mm_per_s": 1.6, "quadrupole_splitting_mm_per_s": -1.88, "Vzz_1e21_V_per_m2": -11.8, "asymmetry": 0.42, "Vzz_axis": "along b"}}}, "structure": {"cell": {"a": 4.523, "b": 8.271, "c": 13.646}, "sites": [["Sc", "4g", 0, 0.2057, 0], ["Sc", "8l", 0, 0.2679, 0.3404], ["Ir", "2b", 0, 0.5, 0.5], ["In", "2c", 0.5, 0.5, 0], ["In", "4i", 0, 0, 0.1837], ["In", "4j", 0.5, 0, 0.346]], "relaxed_in": "r²SCAN", "starting_structure": "a calculated one from the Alexandria database"}, "ground_state": {"method": "r²SCAN", "program": "dft", "energy_above_hull_meV_per_atom": 47, "magnetic_order": "none"}, "notes_on_the_results": {"notes": ["The parameters are for atoms at rest. Velocities are for the γ ray of 73 keV. The splitting has the sign of eQVzz, for the ground level's tabulated quadrupole moment Q of +751 mb (Stone, IAEA, INDC(NDS)-0833, 2021).", "By Löwdin's projections in the DFT code, Ir's d orbitals hold 8.08 electrons, and dxy + dx²−y² − (dxz + dyz)/2 − dz² is −0.08, with z along the axis of Vzz. These counts move charge from anions to cations, so they compare only between sites with like neighbours, and to about 0.03 electron. A positive imbalance makes Vzz more positive, but uneven p orbitals, which aren't counted, often outweigh it.", "The isomer shift is against Ir metal, from the density at the nucleus by a straight line that is fitted to the measured shifts of 7 sites. So few sites make the known error itself unsure, and five of them are complex ions, which we calculated in salts of our own choice."]}, "run_times": {"this_property": ["r²SCAN single point with electric field gradients (12 atoms, 768 k-points): 1.8 min on 4 vCPUs (Intel Xeon).", "r²SCAN single point with electric field gradients on a coarser k-mesh as a check (12 atoms, 432 k-points): 29 s on 4 vCPUs (Intel Xeon).", "r²SCAN single point (12 atoms, 432 k-points, spin-polarised): 1.8 min on 16 vCPUs (Intel Xeon).", "Together these used 38 vCPU-minutes."]}}